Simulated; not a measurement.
{"step": "SiF4* → SiF3* + F*", "face": "C54-TiSi₂(131)", "about": "Part of a network of reactions for the thermal atomic layer deposition of TiSi2 on itself. The slab was cut from the crystal at rev-vdW-DF2's lattice (a = 4.805, b = 8.267, c = 8.541 Å), and is 7.5 Å thick, with its lowest 50% of atoms held and Si and Ti outermost. In rev-vdW-DF2 its surface energy is 10% above that of the lowest face that was tried, (111), at chemical potentials midway between those of the film's equilibria with its two neighbouring solids. In rev-vdW-DF2's tests of this slab with Cl, CO and an adatom, a finer k-mesh than the energies' moved an energy of adsorption by up to 0.01 eV (0.8%), a wider cell (where the site was the same) by 0.008 eV (0.5%), and more held layers by 0.01 eV (0.7%), where the percentages are of those energies' mean size. By rev-vdW-DF2's static energies this ending would take up more Si even at the film's Si-poor limit, so a lone fragment here binds to a face that would probably be partly covered. The film is taken to be this form of the crystal, though it may grow in another, or be amorphous.", "method": "Plane-wave PAW DFT in our DFT code. rev-vdW-DF2 made the structures and vibrations, from starts that learned potentials proposed, and r²SCAN+rVV10, optB88-vdW and RPBE are single points on those structures. optB88-vdW is close kin to rev-vdW-DF2, so their agreement shows little, and RPBE has no dispersion, so it binds large fragments too weakly. A star marks what is adsorbed. Each fragment is alone in its cell on a clean face, where a film that grows is crowded and rough. Energies are electronic, with no zero-point energy unless they say so. The slab is Ti24Si48, with its lowest 36 atoms held, in a cell of 1.11 nm² by 25 Å, with a dipole correction. Its k-mesh is 2×2 shifted for structures and 3×3 shifted for energies, which are extrapolated from a Gaussian smearing of 0.2 eV. Each energy had a search for lower electronic states. rev-vdW-DF2's also tested for a magnet, and the other methods have spin only where it found one. Wavenumbers are with the slab held still, so by the reduced mass the stretch of a bond to one of its atoms is too low, by up to about half where that atom is much the lighter. Reactants and products are each at their lowest found, and apart, from runs that aren't among those timed here. For a metal complex that any cycle doses, a whole silane, H2, O2, O3 and N2O, that is only among the forms in which it lands from the gas. Free molecules and solids were relaxed in rev-vdW-DF2 too, in cells and meshes of their own, and each method has one cutoff for them and the slab. Atoms count as bonded within 1.22 times the sum of their covalent radii plus 0.1 Å, and hollows of different stacking aren't told apart.", "search": "The learned potential PET-MAD began 18 scans and 40 guesses with the bonds half made, and refined the lowest, which it also tried at 24 other places. Another learned potential climbed from 32 copies of the lowest tops. DFT tried 2 of the lowest paths, and a lower one may exist. Moves between sites and conformers are taken to be faster than the step. One calculator jumped between all these structures, which is the likely cause of any warning on its trajectory's energy.", "known_errors": ["Against 15 barriers of small molecules on Ru, Rh, Ir and NiAl, derived from measurements (three are those of functionals that match molecular beams, one of them RPBE), the mean absolute error was 0.41 eV (46% of the mean size) in rev-vdW-DF2, 0.50 (55%) in r²SCAN+rVV10, 0.35 (39%) in optB88-vdW and 0.16 (18%) in RPBE. On average rev-vdW-DF2 put the 7 from the gas 0.56 eV (77%) too low, the 5 splittings on the surface 0.29 eV (31%) too low and the 3 recombinations 0.28 eV (22%) too high. In rev-vdW-DF2, 29 differences between them of over 0.2 eV (0.87 on average) were 58% off, and 86% had the right sign. So rev-vdW-DF2 missed our pass mark (0.2 eV and 25%, with differences under 50% off and 85% right in sign). RPBE met it. Trends between faces are barely tested. No measured case had a halogen, a precursor or a large ligand, or was on Mo or a silicide.", "A random 162 steps were searched again on PET-MAD alone, about three times as hard and from another seed. In rev-vdW-DF2 its top was over 0.1 eV lower (about 14% of a typical barrier) in 24, and that much higher in 11. Only 10 of the lower ones were converged saddles that lead to the products, and those were at most 0.5 eV lower.", "As a test of the program alone, VASP made r²SCAN+rVV10 single points on the same structures for 1099 steps of smaller fragments without spin. Its barriers differed from our DFT code's by a mean 0.004 eV (0.6% of their mean size), and by at most 0.03."], "outcome": "The top is a saddle that was converged on DFT's forces, with a negative curvature along its mode. DFT relaxations from its two sides gave the structures before and after it. Those could stop at 0.05 eV/Å, so either may be a shelf and no true minimum. It's the highest point of a path of several stages, not all of which DFT followed. The reactants are still whole on both sides of this saddle, so it only changes how they're bound. A further search went on from there towards the products, and its top lies 0.83 eV lower in rev-vdW-DF2.", "top_above_the_reactants_eV": {"rev-vdW-DF2": 0.19, "r²SCAN+rVV10": 0.2, "optB88-vdW": 0.2, "RPBE": 0.4, "range": "0.21 eV, 85% of their mean size (0.01 eV without RPBE)"}, "top_above_the_free_molecule_eV": {"rev-vdW-DF2": -0.32, "r²SCAN+rVV10": -0.45, "optB88-vdW": -0.39, "RPBE": 0.36, "range": "0.81 eV, 213% of their mean size (0.13 eV without RPBE)", "signs": "differ, but only by RPBE's"}, "reaction_energy_eV": {"rev-vdW-DF2": -1.47, "r²SCAN+rVV10": -1.44, "optB88-vdW": -1.41, "RPBE": -1.21, "range": "0.26 eV, 19% of their mean size (0.06 eV without RPBE)", "signs": "agree"}, "rates": {"about": "By transition-state theory, at kT/h over the highest in free energy of the top and the two sides, with no tunnelling, diffusion or count of equivalent paths. Where two fragments meet, a constant is per site, and is to be multiplied by both coverages. The adsorbate's atoms vibrate harmonically on a rigid slab, with imaginary modes and those under 50 cm⁻¹ raised to that, which understates the entropy of what is loosely bound.", "°C": [200, 300, 400], "forward": {"rev-vdW-DF2_zero_point_change_to_the_top_eV": -0.03, "rev-vdW-DF2_prefactor_over_the_top_at_300_°C_per_s": "1.2e+12", "log10_rate_constant_per_s": {"rev-vdW-DF2": [10.3, 10.6, 10.8], "r²SCAN+rVV10": [10.2, 10.6, 10.8], "optB88-vdW": [10.2, 10.5, 10.8], "RPBE": [8.0, 8.8, 9.3], "range": [2.3, 1.8, 1.5], "range_without_RPBE": [0.1, 0.1, 0.0]}}, "backward": {"rev-vdW-DF2_zero_point_change_to_the_top_eV": 0.04, "rev-vdW-DF2_prefactor_over_the_top_at_300_°C_per_s": "1.3e+13", "log10_rate_constant_per_s": {"rev-vdW-DF2": [-5.0, -1.8, 0.4], "r²SCAN+rVV10": [-4.7, -1.6, 0.5], "optB88-vdW": [-4.5, -1.4, 0.7], "RPBE": [-4.4, -1.4, 0.8], "range": [0.6, 0.4, 0.4], "range_without_RPBE": [0.5, 0.4, 0.3]}}, "from_the_gas": {"about": "Of an ideal gas that is trapped at every collision, and then either leaves or takes this step, on 15 sites a nm².", "collisions_per_site_and_s_at_10_Pa": [7900.0, 7200.0, 6600.0], "log10_chance_per_collision": {"rev-vdW-DF2": [-0.3, -0.6, -0.8], "r²SCAN+rVV10": [0.0, -0.1, -0.2], "optB88-vdW": [-0.1, -0.2, -0.4], "RPBE": [-7.3, -6.5, -5.9], "range": [7.3, 6.4, 5.7], "range_without_RPBE": [0.3, 0.5, 0.6]}}}, "in_rev-vdW-DF2": {"apart": {"SiF4*": "F to 1 Ti", "F*": "F to 1 Ti", "SiF3*": "F to 1 Ti (×2); Si to 3 Si and 2 Ti"}, "along_the_path": {"before": {"eV_against_the_top_on_the_structures_mesh": -0.17, "parting_Si2–F5_Å": 1.61, "bonded": "F to 1 Ti"}, "top": {"eV_against_the_top_on_the_structures_mesh": 0.0, "parting_Si2–F5_Å": 1.64, "bonded": "F to 1 Ti (×2)"}, "after": {"eV_against_the_top_on_the_structures_mesh": -0.85, "parting_Si2–F5_Å": 1.88, "bonded": "Si to 1 Si and 2 Ti; F to 1 Ti (×2)"}}, "at_the_top": {"bonds_to_the_slab_Å": {"F4–Ti(s)": [2.32], "F5–Ti(s)": [2.24]}, "own_bonds_Å": {"F1–Si2": 1.58, "Si2–F3": 1.57, "Si2–F4": 1.63, "Si2–F5": 1.64}, "bader_charge_e": -0.24, "bader_charges_e": {"F1": -0.83, "Si2": 3.22, "F3": -0.85, "F4": -0.89, "F5": -0.89}, "work_function_eV": {"clean": 4.38, "with_it": 4.49}, "d_band_centre_of_the_bonded_atoms_when_clean_eV": 0.95, "largest_move_of_a_slab_atom_Å": 0.07, "wavenumbers_cm-1": "131i 28 50 71 81 148 213 265 278 327 408 621 822 860 965", "structure_Å": "F1 0.00 0.00 3.90; Si2 0.57 -0.66 2.58; F3 1.55 -1.84 2.95; F4 -0.80 -1.37 2.04; F5 1.55 0.56 2.10; Ti(s) -1.44 -2.23 -0.01; Ti(s) 2.16 0.98 -0.01"}}, "notes": ["SiF4* is taken as it lands from the gas, with no full bond from its Si to the slab. A form with one may be much lower, and may be the one in which it lands on another face."], "run_times": ["a search for a fragment's poses with the learned potential PET-MAD (77 atoms): 528 s on 16 vCPUs (Intel Xeon).", "a search for a step's saddles with the learned potential PET-MAD, 2 runs (77 atoms): 944 to 1,800 s each on 16 vCPUs (AMD EPYC, Intel Xeon).", "rev-vdW-DF2 search for a saddle and its ends in our DFT code, with the learned potential PET-MAD choosing the steps, 3 runs (77 atoms): 229 to 1,882 s each on 16 vCPUs (AMD EPYC, Intel Xeon).", "rev-vdW-DF2 relaxation of a slab in our DFT code (72 atoms): 31 s on 16 vCPUs (AMD EPYC).", "rev-vdW-DF2 single point on a slab in our DFT code, with a search for lower electronic states, 3 runs (72 to 77 atoms): 14 to 344 s each on 16 vCPUs (AMD EPYC).", "r²SCAN+rVV10 single point on a slab in our DFT code, with a search for lower electronic states, 2 runs (72 to 77 atoms): 104 to 241 s each on 16 vCPUs (AMD EPYC, Intel Xeon).", "optB88-vdW single point on a slab in our DFT code, with a search for lower electronic states, 2 runs (72 to 77 atoms): 31 to 36 s each on 16 vCPUs (AMD EPYC).", "RPBE single point on a slab in our DFT code, with a search for lower electronic states, 2 runs (72 to 77 atoms): 20 to 40 s each on 16 vCPUs (AMD EPYC, Intel Xeon).", "searches for saddles and their ends with a learned potential, and not DFT (77 atoms): 31 s on one shared H100.", "rev-vdW-DF2 force constants of an adsorbate by finite differences in our DFT code (77 atoms): 220 s on 16 vCPUs (AMD EPYC)."]}